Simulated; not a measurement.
{"formula": "Rb2KMnH6", "space_group": "Fm-3m", "property": "refractive index and optical absorption", "method": {"name": "r²SCAN by independent particles, moved to HSE06's gap, without excitons, local fields, phonons or spin–orbit coupling", "program": "dft", "known_error": "We have no test on magnets, and in our tests on 54 other crystals with direct gaps over 1.2 eV, it missed the refractive index measured below the gap by 3% on average."}, "notes": ["HSE06 can hold up moments and open a false gap in a compound that is really a metal, as many with one d electron or a mixed valence are.", "The onsets share the error of HSE06's gap. In our tests on 44 magnetic insulators of 3d metals, HSE06 missed the measured gap, mostly an edge of absorption, by 0.7 eV on average, and was usually too wide.", "The remaining notes are on the crystal's structure and ground state.", "r²SCAN can choose the wrong magnetic order, or give one to a crystal that really has none."], "caution": "Some of these results are doubtful; see the notes after them.", "structure": {"cell": {"a": 8.546}, "sites": [["Rb", "8c", 0.25, 0.25, 0.25], ["K", "4a", 0, 0, 0], ["Mn", "4b", 0.5, 0.5, 0.5], ["H", "24e", 0.3041, 0, 0]], "relaxed_in": "r²SCAN", "starting_structure": "a calculated one from the Alexandria database"}, "values": {"refractive_index_at_long_wavelengths": 1.71, "electronic_permittivity": 2.91, "refractive_index_at_589_nm": 1.74, "abbe_number": null, "onset_of_direct_absorption_at_1_per_μm_eV": 2.8, "onset_above_band_gap_eV": 0.55, "onset_of_direct_absorption_at_10_per_μm_eV": 5.81, "direct_absorption_at_589_nm_per_μm": 0, "efficiency_of_an_ideal_solar_cell_0.5_μm_thick_by_direct_absorption_percent": 4.8}, "ground_state": {"method": "r²SCAN", "program": "dft", "energy_above_hull_meV_per_atom": 10, "magnetic_order": "ferromagnetic", "kind_of_order_is_decided_in_this_method": false}, "notes_on_the_results": {"notes": ["Every transition is moved up by 1.86 eV, which makes the least direct gap 2.37 eV, as in HSE06. The band gap in HSE06 is 2.26 eV, and without a phonon or the flip of a spin nothing is absorbed between the two.", "The transition across r²SCAN's least direct gap, at X, is forbidden or nearly so: its Kane energy 2|p|²/m is under 0.01 eV. No transition at that point up to 3.0 eV higher has a mean Kane energy of 1 eV.", "Direct absorption that is under 1 per μm, but can still matter in a thick piece, begins at the least direct gap of 2.37 eV.", "Some polarisation reaches 1 per μm at 2.67 eV, and at 2.97 eV all of them do, a spread of 0.30 eV. In between, the strongest absorption falls back to 1.2 per μm, at 2.96 eV.", "Up to 9 eV, the mean ε₂, smoothed by 0.1 eV, has peaks of 0.12 at 2.9 eV and 5.6 at 7.2 eV.", "The mean index rises by 0.0374 from 656 to 486 nm, for an Abbe number of 19.9, which doesn't count, since the crystal absorbs at or near those wavelengths.", "Sunlight (AM1.5G) offers 9.7 mA/cm² above the band gap of 2.26 eV, of which a film 500 nm thick on a mirror, with no reflection at its front, absorbs 2.7 by direct transitions. With only the radiative loss of a perfect absorber with that gap, a film's efficiency would be 4.8%. That is as uncertain as the absorption near the edge.", "The shift exceeds the gap that it corrects, so the strength of the absorption near the edge is uncertain. Where that absorption is strong, the index is uncertain too, even at long wavelengths. In a magnet one shift for all transitions is crude, and those within an ion's own shell, which colour many such crystals, are missing. Its magnetic order, with its orbitals, has less symmetry than the given structure, and so adds to any difference between polarisations. Domains, or warmth, would average that part out.", "The order of its spins splits polarisations that the given structure makes alike, so the spread of the onsets is unsure, and the birefringence may owe something to that order.", "The remaining notes are on the crystal's structure and ground state.", "The magnetic order is undecided, since no other order was obtained on this structure.", "A distortion to a lower symmetry strains the crystal by up to 0.3% and shifts atoms by up to 0.01 Å, which is averaged out in the structure that is given.", "Without a U, the gap in r²SCAN of a compound with moments on an open d shell can be several times too narrow."]}, "run_times": {"this_property": ["HSE06 single point with band energies (10 atoms, 75 k-points, bands at 4 k-points, spin-polarised): 27 s on 16 vCPUs (Intel Xeon).", "r²SCAN single point with independent-particle optics (10 atoms, 6×6×6 k-mesh, 63 bands, k·p interpolation between the k-points, spin-polarised): 55 s on 4 vCPUs (Intel Xeon).", "r²SCAN single point with independent-particle optics (10 atoms, 6×6×6 k-mesh, 1 k-point for the optics, 19 empty bands, spin-polarised): 46 s on 4 vCPUs (Intel Xeon).", "Together these used 14 vCPU-minutes."]}}